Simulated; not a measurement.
{"formula": "Sm2Co5B2", "space_group": "Cmcm", "property": "electric field gradients and quadrupole couplings", "method": {"name": "r²SCAN", "program": "our DFT code", "known_error": "In our tests on 74 crystals, none a known magnet or with a U, 83 quadrupole couplings lay typically 10% from the measured ones, but small ones can be far off, and in four salts with nearly degenerate d orbitals Fe's Mössbauer splittings were mostly 1.6 to 3 times too large."}, "notes": ["The gradients are for atoms at rest. Vzz is the tensor's principal value of largest size. A coupling is the size of eQVzz/h, for the isotope's tabulated quadrupole moment Q (Stone, IAEA, INDC(NDS)-0833, 2021). A site's number counts its element's sites in the structure's order.", "The gradients are those of the magnetic state, whose order, uneven filling of the orbitals or slight distortion can give a site a gradient or an asymmetry that the structure's symmetry forbids. Where it makes a site's atoms differ, the largest is given. An NQR line leaves out the hyperfine field of that order, which would split it.", "In our tests on five metals of lanthanides with 4f in the core, each relaxed in both codes, our DFT code's and VASP's gradients at atoms other than the lanthanide and Pt differed by up to a quarter, and small ones and their asymmetries by more.", "Any hyperfine field from the 4f moments of Sm is left out.", "The remaining notes are on the crystal's structure and ground state.", "Sm is calculated as trivalent, with its 4f electrons held in the core, so their moment and levels are left out. Its PAW file is pslibrary's, regenerated with an added f projector that was set by agreement with VASP.", "r²SCAN puts the magnetic metals Cr, Fe and Co too low in energy beside many of their compounds, so one that has been made can seem unstable, most of all where that element is among its competing phases.", "r²SCAN can give a metal moments that are too large, or that the real one lacks, and can choose the wrong order."], "caution": "Some of these results are doubtful; see the notes after them.", "values": {"sites": {"Sm1": {"Vzz_1e21_V_per_m2": null}, "Sm2": {"Vzz_1e21_V_per_m2": null}, "Co1": {"Vzz_1e21_V_per_m2": -3.13, "asymmetry": 0.12, "isotope": "59Co", "quadrupole_coupling_size_MHz": 31.8, "highest_NQR_line_MHz": 6.81}, "Co2": {"Vzz_1e21_V_per_m2": -1.38, "asymmetry": 0.86, "isotope": "59Co", "quadrupole_coupling_size_MHz": 14.0, "highest_NQR_line_MHz": 2.76}, "Co3": {"Vzz_1e21_V_per_m2": -3.75, "asymmetry": 0.41, "isotope": "59Co", "quadrupole_coupling_size_MHz": 38.1, "highest_NQR_line_MHz": 8.01}, "Co4": {"Vzz_1e21_V_per_m2": -1.61, "asymmetry": 0.76, "isotope": "59Co", "quadrupole_coupling_size_MHz": 16.4, "highest_NQR_line_MHz": 3.3}, "Co5": {"Vzz_1e21_V_per_m2": -1.86, "asymmetry": 0.45, "isotope": "59Co", "quadrupole_coupling_size_MHz": 18.9, "highest_NQR_line_MHz": 3.97}, "B1": {"Vzz_1e21_V_per_m2": -0.31, "asymmetry": 0.02, "Vzz_axis": "at 30° to its shortest bond (to Co)", "isotope": "11B", "quadrupole_coupling_size_MHz": 0.305, "highest_NQR_line_MHz": 0.153}, "B2": {"Vzz_1e21_V_per_m2": -0.27, "asymmetry": 0.07, "Vzz_axis": "at 33° to its shortest bond (to Co)", "isotope": "11B", "quadrupole_coupling_size_MHz": 0.27, "highest_NQR_line_MHz": 0.135}}}, "structure": {"cell": {"a": 5.087, "b": 8.988, "c": 19.861}, "sites": [["Sm", "8f", 0, 0.3158, 0.1756], ["Sm", "8f", 0, 0.333, 0.0218], ["Co", "4a", 0, 0, 0], ["Co", "4c", 0, 0.8166, 0.25], ["Co", "8f", 0, 0.1776, 0.609], ["Co", "8g", 0.2491, 0.5681, 0.25], ["Co", "16h", 0.2454, 0.0673, 0.1054], ["B", "8f", 0, 0.0152, 0.6783], ["B", "8f", 0, 0.3489, 0.6754]], "relaxed_in": "r²SCAN", "starting_structure": "a calculated one from the Materials Project"}, "ground_state": {"method": "r²SCAN", "program": "our DFT code", "energy_above_hull_meV_per_atom": 68, "magnetic_order_without_4f_moments": "ferrimagnetic", "kind_of_order_is_decided_in_this_method": false}, "notes_on_the_results": {"notes": ["In 10²¹ V/m², Vzz comes out as +36.4 (asymmetry 0.00) at Sm1 and −4.46 (asymmetry 0.50) at Sm2. That isn't given as a value, since the 4f electrons are frozen as a round shell, which leaves out their own gradient.", "By Löwdin's projections, B1's p orbital along the axis of Vzz holds 0.94 electrons, and the two across it 0.91 each on average; B2's p orbital along the axis of Vzz holds 0.97 electrons, and the two across it 0.92 each on average. These counts move charge from anions to cations, so they compare only between sites with like neighbours, and to about 0.03 electron. In our tests an imbalance of under 0.2 electron followed the gradient poorly.", "At Co1, Co2, Co3, Co4 and Co5, a coarser mesh of k-points may change the gradient by up to a quarter, or by 0.04 × 10²¹ V/m² where it is small.", "Where the asymmetry is near 1, Vzz's sign and axis say little.", "The remaining notes are on the crystal's structure and ground state.", "The crystal's relaxation began in space group P6_3/mmc with 36 atoms in the primitive cell, and didn't keep that symmetry.", "The magnetic order is undecided, since the lowest states are too close to rank with confidence.", "Against the structure on which the magnetic orders were first compared, the lowest one's relaxation strains the crystal by up to 1.1% and shifts atoms by up to 0.16 Å."]}, "run_times": {"this_property": ["Our DFT code, r²SCAN single point with electric field gradients, 2 runs (36 atoms, spin-polarised): 4.9 min (128 k-points) and 5.4 min (240 k-points) on 16 vCPUs.", "Our DFT code, r²SCAN single point (36 atoms, 300 k-points, spin-polarised): 5.2 min on 16 vCPUs (AMD EPYC).", "Together these used 4.1 vCPU-hours."]}}